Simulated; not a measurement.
{"formula": "FeNi2Al3", "space_group": "P4/mmm", "property": "electric field gradients and quadrupole couplings", "method": {"name": "r²SCAN", "program": "our DFT code", "known_error": "In our tests on 74 crystals, none a known magnet or with a U, 83 quadrupole couplings lay typically 10% from the measured ones, but small ones can be far off, and in four salts with nearly degenerate d orbitals Fe's Mössbauer splittings were mostly 1.6 to 3 times too large."}, "notes": ["The gradients are for atoms at rest. Vzz is the tensor's principal value of largest size. A coupling is the size of eQVzz/h, for the isotope's tabulated quadrupole moment Q (Stone, IAEA, INDC(NDS)-0833, 2021). A site's number counts its element's sites in the structure's order.", "The gradient at Ni is less sure than the known error says. In our repeats of gradients over 0.3 × 10²¹ V/m² that passed our other checks, our DFT code's and VASP's sizes differed by over a quarter at 17 of 48 sites of Ni and 12 of 44 of Ir, against 4% of all others.", "The gradients are those of the magnetic state, whose order, uneven filling of the orbitals or slight distortion can give a site a gradient or an asymmetry that the structure's symmetry forbids. Where it makes a site's atoms differ, the largest is given. An NQR line leaves out the hyperfine field of that order, which would split it.", "The remaining notes are on the crystal's structure and ground state.", "r²SCAN puts the magnetic metals Cr, Fe and Co too low in energy beside many of their compounds, so one that has been made can seem unstable, most of all where that element is among its competing phases.", "r²SCAN can give a metal moments that are too large, or that the real one lacks, and can choose the wrong order."], "caution": "Some of these results are doubtful; see the notes after them.", "structure": {"cell": {"a": 2.891, "c": 8.471}, "sites": [["Fe", "1a", 0, 0, 0], ["Ni", "2g", 0, 0, 0.337], ["Al", "1d", 0.5, 0.5, 0.5], ["Al", "2h", 0.5, 0.5, 0.1628]], "relaxed_in": "r²SCAN", "starting_structure": "a calculated one from the Alexandria database"}, "values": {"sites": {"Fe": {"Vzz_1e21_V_per_m2": 2.67, "asymmetry": 0.0}, "Ni": {"Vzz_1e21_V_per_m2": -0.24, "asymmetry": 0.0, "isotope": "61Ni", "quadrupole_coupling_size_MHz": 0.93, "highest_NQR_line_MHz": 0.465}, "Al1": {"Vzz_1e21_V_per_m2": 0.15, "asymmetry": 0.0, "Vzz_axis": "along c", "isotope": "27Al", "quadrupole_coupling_size_MHz": 0.52, "highest_NQR_line_MHz": 0.156}, "Al2": {"Vzz_1e21_V_per_m2": 0.12, "asymmetry": 0.0, "Vzz_axis": "along c (towards a neighbouring Al)", "isotope": "27Al", "quadrupole_coupling_size_MHz": 0.41, "highest_NQR_line_MHz": 0.123}}}, "ground_state": {"method": "r²SCAN", "program": "our DFT code", "energy_above_hull_meV_per_atom": 36, "magnetic_order": "antiferromagnetic"}, "notes_on_the_results": {"notes": ["By Löwdin's projections, Al1's p orbital along the axis of Vzz holds 0.82 electrons, and the two across it 0.82 each on average; Al2's p orbital along the axis of Vzz holds 0.81 electrons, and the two across it 0.82 each on average. These counts move charge from anions to cations, so they compare only between sites with like neighbours, and to about 0.03 electron. In our tests an imbalance of under 0.2 electron followed the gradient poorly.", "At Fe and Ni, a coarser mesh of k-points may change the gradient by up to a quarter, or by 0.04 × 10²¹ V/m² where it is small."]}, "run_times": {"this_property": ["Our DFT code, r²SCAN single point with electric field gradients, 2 runs (12 atoms, spin-polarised): 19 s (576 k-points) and 26 s (1,280 k-points) on 16 vCPUs (AMD EPYC).", "Our DFT code, r²SCAN single point (12 atoms, 576 k-points, spin-polarised): 21 s on 16 vCPUs (AMD EPYC).", "Together these used 18 vCPU-minutes."]}}